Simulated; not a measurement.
{"series": "Permittivity and gap: perovskite CaTiO₃ with 3 M for Ca and 3 Al for Ti in 8 formula units, with its cations in a quasi-random order, stress-free", "what_changes": "M", "about": "These values are gathered from the members' own records, and the series may have further members that aren't given here. A pair of members is compared in the methods that have both. The methods disagree on it if two put it in opposite orders, each by more than any stated margin, and it's otherwise too close to tell if one is within that margin. Signs are counted likewise. A percentage is null where the mean size is within the margin. Agreement between methods doesn't show that they're right.", "quantities": [{"quantity": "1000 over the mean static permittivity", "methods_and_checks": ["DFT in VASP at 0 K, in small ordered cells, from structures that the learned potential PET-MAD proposed. Each functional has its own relaxations. A ferroelectric cell's permittivity is that of one frozen domain. So a dopant or strain that makes it more polar can lower it here, and yet raise it at room temperature, by bringing the Curie point nearer. No such permittivity has a check against measurements. Of the checks against measurements that bear on such cells, r²SCAN+rVV10 passed 2 and missed 3, as the members' records say. It missed the check of changes with doping and alloying. A doped cell is one arrangement in one shape of cell, either of which can decide the sign of a change. Undoped CaTiO₃'s permittivity in r²SCAN+rVV10 is about 290 to 590 along its axes, against a measured 170 at room temperature (quoted by Železný and others)."], "members": [{"member": "La", "note": "As the cell repeats, its added La and Al atoms form endless sheets of sites under 4 Å apart. By formal charges, its ions' shifts give a polarisation in µC/cm² of 4.9 in r²SCAN+rVV10, 5.5 in PBEsol and 4 in the LDA. Its own record lists a doubt.", "r²SCAN+rVV10": 15.7, "PBEsol": 14.9, "LDA": 17.3}, {"member": "Nd", "note": "As the cell repeats, its added Nd and Al atoms form endless sheets of sites under 4 Å apart. By formal charges, its ions' shifts give a polarisation in µC/cm² of 5.9 in r²SCAN+rVV10, 6.5 in PBEsol and 5.2 in the LDA. Its own record lists a doubt.", "r²SCAN+rVV10": 17.8, "PBEsol": 16.8, "LDA": 19.7}, {"member": "Y", "note": "As the cell repeats, its added Y and Al atoms form endless sheets of sites under 4 Å apart. By formal charges, its ions' shifts give a polarisation in µC/cm² of 3.2 in r²SCAN+rVV10, 3.3 in PBEsol and 2.9 in the LDA. Its own record lists a doubt.", "r²SCAN+rVV10": 18.9, "PBEsol": 16.9, "LDA": 21.9}], "agreement": {"margin": 0.4, "all methods": {"on_each_member's_sign": {"agree": 3, "disagree": 0}, "on_each_pair's_order": {"agree": 2, "disagree": 0, "too_close_to_tell": 1}}, "PBEsol against r²SCAN+rVV10": {"on_each_member's_sign": {"agree": 3, "disagree": 0}, "on_each_pair's_order": {"agree": 2, "disagree": 0, "too_close_to_tell": 1}, "mean_difference": -1.27, "mean_absolute_difference_as_percent_of_the_mean_size": 7.3, "mean_absolute_difference_in_changes_between_members_as_percent_of_their_mean_size": 37.5}, "LDA against r²SCAN+rVV10": {"on_each_member's_sign": {"agree": 3, "disagree": 0}, "on_each_pair's_order": {"agree": 3, "disagree": 0}, "mean_difference": 2.17, "mean_absolute_difference_as_percent_of_the_mean_size": 12.4, "mean_absolute_difference_in_changes_between_members_as_percent_of_their_mean_size": 43.7}}}, {"quantity": "the permittivity between fields of ±1 MV/cm along the most polarisable axis", "methods_and_checks": ["DFT in VASP at 0 K, in small ordered cells, from structures that the learned potential PET-MAD proposed. Each functional has its own relaxations. Of the checks against measurements that bear on such cells, r²SCAN+rVV10 passed none and missed 1, as the members' records say. A doped cell is one arrangement in one shape of cell, either of which can decide the sign of a change."], "members": [{"member": "La", "note": "As the cell repeats, its added La and Al atoms form endless sheets of sites under 4 Å apart. Its own record lists a doubt.", "r²SCAN+rVV10": 66.4, "PBEsol": 71.7, "LDA": 58.3}, {"member": "Nd", "note": "As the cell repeats, its added Nd and Al atoms form endless sheets of sites under 4 Å apart. Its own record lists a doubt.", "r²SCAN+rVV10": 60.6, "PBEsol": 65.5, "LDA": 52.5}, {"member": "Y", "note": "As the cell repeats, its added Y and Al atoms form endless sheets of sites under 4 Å apart. Its own record lists a doubt.", "r²SCAN+rVV10": 62.5, "PBEsol": 71.1, "LDA": 53.7}], "agreement": {"margin": 1.7, "all methods": {"on_each_member's_sign": {"agree": 3, "disagree": 0}, "on_each_pair's_order": {"agree": 1, "disagree": 0, "too_close_to_tell": 2}}, "PBEsol against r²SCAN+rVV10": {"on_each_member's_sign": {"agree": 3, "disagree": 0}, "on_each_pair's_order": {"agree": 2, "disagree": 0, "too_close_to_tell": 1}, "mean_difference": 6.27, "mean_absolute_difference_as_percent_of_the_mean_size": 9.9, "mean_absolute_difference_in_changes_between_members_as_percent_of_their_mean_size": 63.8}, "LDA against r²SCAN+rVV10": {"on_each_member's_sign": {"agree": 3, "disagree": 0}, "on_each_pair's_order": {"agree": 2, "disagree": 0, "too_close_to_tell": 1}, "mean_difference": -8.33, "mean_absolute_difference_as_percent_of_the_mean_size": 13.2, "mean_absolute_difference_in_changes_between_members_as_percent_of_their_mean_size": 12.1}}}, {"quantity": "the gap, in eV", "methods_and_checks": ["DFT in VASP at 0 K, in small ordered cells, from structures that the learned potential PET-MAD proposed. Each functional has its own relaxations, but for the hybrids and any G₀W₀, which are on the r²SCAN+rVV10 structures. Of the checks against measurements that bear on such cells, HSE06 passed 1 and missed none, as the members' records say. A doped cell is one arrangement in one shape of cell, either of which can decide the sign of a change."], "members": [{"member": "La", "note": "As the cell repeats, its added La and Al atoms form endless sheets of sites under 4 Å apart. Its own record lists a doubt.", "r²SCAN+rVV10": 2.52, "PBEsol": 2.2, "LDA": 2.17, "HSE06": 3.68, "dielectric-dependent hybrid": 3.82}, {"member": "Nd", "note": "As the cell repeats, its added Nd and Al atoms form endless sheets of sites under 4 Å apart. Its own record lists a doubt.", "r²SCAN+rVV10": 2.57, "PBEsol": 2.24, "LDA": 2.21, "HSE06": 3.74, "dielectric-dependent hybrid": 3.89}, {"member": "Y", "note": "As the cell repeats, its added Y and Al atoms form endless sheets of sites under 4 Å apart. Its own record lists a doubt.", "r²SCAN+rVV10": 2.78, "PBEsol": 2.42, "LDA": 2.41, "HSE06": 3.97, "dielectric-dependent hybrid": 4.14}], "agreement": {"margin": 0.02, "all methods": {"on_each_member's_sign": {"agree": 3, "disagree": 0}, "on_each_pair's_order": {"agree": 3, "disagree": 0}}, "PBEsol against r²SCAN+rVV10": {"on_each_member's_sign": {"agree": 3, "disagree": 0}, "on_each_pair's_order": {"agree": 3, "disagree": 0}, "mean_difference": -0.337, "mean_absolute_difference_as_percent_of_the_mean_size": 12.8, "mean_absolute_difference_in_changes_between_members_as_percent_of_their_mean_size": 15.4}, "LDA against r²SCAN+rVV10": {"on_each_member's_sign": {"agree": 3, "disagree": 0}, "on_each_pair's_order": {"agree": 3, "disagree": 0}, "mean_difference": -0.36, "mean_absolute_difference_as_percent_of_the_mean_size": 13.7, "mean_absolute_difference_in_changes_between_members_as_percent_of_their_mean_size": 7.7}, "HSE06 against r²SCAN+rVV10": {"on_each_member's_sign": {"agree": 3, "disagree": 0}, "on_each_pair's_order": {"agree": 3, "disagree": 0}, "mean_difference": 1.17, "mean_absolute_difference_as_percent_of_the_mean_size": 44.7, "mean_absolute_difference_in_changes_between_members_as_percent_of_their_mean_size": 11.5}, "dielectric-dependent hybrid against r²SCAN+rVV10": {"on_each_member's_sign": {"agree": 3, "disagree": 0}, "on_each_pair's_order": {"agree": 3, "disagree": 0}, "mean_difference": 1.33, "mean_absolute_difference_as_percent_of_the_mean_size": 50.6, "mean_absolute_difference_in_changes_between_members_as_percent_of_their_mean_size": 23.1}}}]}